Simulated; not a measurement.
{"material": "amorphous Hf₂Y₂O₇ on 4H-SiC", "family": "amorphous insulators on GaN and silicon carbide", "design": {"channel": "4H-SiC", "host": "Y", "guest": "Hf", "share": 0.5, "nitrogen": 0}, "what": "one periodic stack of amorphous Hf₂Y₂O₇ and 4H-SiC(0001), with two interfaces", "formula": "Hf16Y16C120H24O68Si120", "method": "Quenched from the melt with the learned potential PET-MAD, and partly relaxed in r²SCAN with the channel's inner planes held. The barriers use this stack's line-up, HSE06 edges for the channel, and dielectric-dependent PBE0 edges for the vibrating glass. The channel is two mirrored halves, whose backs are capped with hydrogen and face each other across a gap.", "check_against_measurements": {"summary": "Barriers for holes were compared with 18 photoemission values from three groups, mostly of simple oxides on GaN. A change of insulator within one group's values was 0.63 eV off, against 1.03 eV for predicting no change, but among the metal oxides alone it was hardly better than predicting no change. Barriers for electrons failed the same check (1.6 eV off, no better than no change), and oxynitrides, the interface's own dipole and the other properties are unchecked.", "properties": {"barrier for holes": {"bar": "missed, with an error in a change of 0.63 eV, where 0.5 was allowed and predicting no change gives 1.03", "least_change_taken_as_resolved": "0.65 eV"}}, "failed": {"barrier for electrons": "an error in a change of 1.63 eV, against a bar of 0.50 and 1.60 for predicting no change"}}, "known_limit": "Against 12 measured cases on GaN and SiC, ten of this method's conduction edges were within about 0.8 eV, as often high as low. MgO's was about 3 eV too low, and that of an oxide of Al and Ti 1.5 eV too high. So a change in the barrier for electrons between insulators was no better than predicting none.", "caveats": ["By our own rule, a cell is partly crystallised if its cations' strongest Bragg peak is over half a perfect crystal's. Glassy ones have 0.15 to 0.4 of it, and some lie between.", "The hybrid's gaps of these glasses can miss those of real films by about 2 eV either way. Silica's is 9.9 eV against a measured 8.9 (Afanas'ev and Stesmans, 2000), and MgO's barriers on GaN are 2.3 eV for holes and 0.1 for electrons, against a measured 1.2 and 2.8 (Supardan and colleagues, 2019)."], "against_photoemission": "This very pair wasn't compared. In the check's Al₂Hf₂O₇ on 4H-SiC, the insulator's conduction edge over the channel's valence edge is 0.24 eV below one group's measured value, and the barrier for holes is 1.01 eV above one group's measured value. In the check's HfO₂ on 4H-SiC, the insulator's conduction edge over the channel's valence edge is 0.23 eV above one group's measured value, and the barrier for holes is 0.57 eV above one group's measured value. This design may miss by another amount.", "quench_ps": 13.8, "partly_crystallised": false, "strongest_bragg_peak_of_the_cations": 0.318, "barriers_ev": {"electrons": 0.195, "holes": 2.852}, "r2scan_gap_at_one_k_point_ev": 2.601, "largest_force_left_ev_angstrom": 0.078, "structure_from_learned_potential": {"lattice_angstrom": [[9.228, 5.328, 0.0], [-9.228, 5.328, 0.0], [0.0, 0.0, 44.021]], "sites_fractional": [["Si", 0.9998, 0.5046, 0.6226], ["Si", 0.1685, 0.8348, 0.6241], ["Si", 0.9984, 0.9962, 0.6248], ["Si", 0.1544, 0.3266, 0.6223], ["Si", 0.3276, 0.6635, 0.6232], ["Si", 0.3278, 0.1709, 0.6233], ["Si", 0.4951, 0.5007, 0.6198], ["Si", 0.6635, 0.8339, 0.6236], ["Si", 0.4973, 0.006, 0.6237], ["Si", 0.6625, 0.3354, 0.6235], ["Si", 0.8301, 0.6656, 0.6226], ["Si", 0.8296, 0.172, 0.6229], ["C", 0.1668, 0.6693, 0.6083], ["C", 0.3312, 0.0036, 0.6091], ["C", 0.1597, 0.1632, 0.6085], ["C", 0.3257, 0.4968, 0.6082], ["C", 0.4968, 0.8348, 0.6102], ["C", 0.4971, 0.3344, 0.6081], ["C", 0.6652, 0.6693, 0.6082], ["C", 0.8316, 0.0015, 0.6104], ["C", 0.6631, 0.169, 0.6086], ["C", 0.8299, 0.5005, 0.6086], ["C", 0.9986, 0.8316, 0.6095], ["C", 0.9947, 0.3351, 0.6078], ["Si", 0.1669, 0.6673, 0.5655], ["Si", 0.3329, 0.0006, 0.5659], ["Si", 0.1651, 0.1655, 0.5656], ["Si", 0.3313, 0.4992, 0.5652], ["Si", 0.4994, 0.8338, 0.5661], ["Si", 0.4996, 0.333, 0.5653], ["Si", 0.667, 0.6676, 0.5652], ["Si", 0.8333, 0.0004, 0.5662], ["Si", 0.666, 0.1671, 0.5656], ["Si", 0.8326, 0.5, 0.5656], ["Si", 0.0001, 0.8332, 0.566], ["Si", 0.999, 0.3336, 0.5653], ["C", 0.1667, 0.5, 0.5512], ["C", 0.3333, 0.8333, 0.5512], ["C", 0.1667, 1.0, 0.5512], ["C", 0.3333, 0.3333, 0.5512], ["C", 0.5, 0.6667, 0.5512], ["C", 0.5, 0.1667, 0.5512], ["C", 0.6667, 0.5, 0.5512], ["C", 0.8333, 0.8333, 0.5512], ["C", 0.6667, 1.0, 0.5512], ["C", 0.8333, 0.3333, 0.5512], ["C", 0.0, 0.6667, 0.5512], ["C", 0.0, 0.1667, 0.5512], ["Si", 0.1667, 0.5, 0.5081], ["Si", 0.3333, 0.8333, 0.5081], ["Si", 0.1667, 1.0, 0.5081], ["Si", 0.3333, 0.3333, 0.5081], ["Si", 0.5, 0.6667, 0.5081], ["Si", 0.5, 0.1667, 0.5081], ["Si", 0.6667, 0.5, 0.5081], ["Si", 0.8333, 0.8333, 0.5081], ["Si", 0.6667, 1.0, 0.5081], ["Si", 0.8333, 0.3333, 0.5081], ["Si", 0.0, 0.6667, 0.5081], ["Si", 0.0, 0.1667, 0.5081], ["C", 0.1667, 0.6667, 0.4938], ["C", 0.3333, 0.0, 0.4938], ["C", 0.1667, 0.1667, 0.4938], ["C", 0.3333, 0.5, 0.4938], ["C", 0.5, 0.8333, 0.4938], ["C", 0.5, 0.3333, 0.4938], ["C", 0.6667, 0.6667, 0.4938], ["C", 0.8333, 0.0, 0.4938], ["C", 0.6667, 0.1667, 0.4938], ["C", 0.8333, 0.5, 0.4938], ["C", 0.0, 0.8333, 0.4938], ["C", 0.0, 0.3333, 0.4938], ["Si", 0.1667, 0.6667, 0.4509], ["Si", 0.3333, 0.0, 0.4509], ["Si", 0.1667, 0.1667, 0.4509], ["Si", 0.3333, 0.5, 0.4509], ["Si", 0.5, 0.8333, 0.4509], ["Si", 0.5, 0.3333, 0.4509], ["Si", 0.6667, 0.6667, 0.4509], ["Si", 0.8333, 0.0, 0.4509], ["Si", 0.6667, 0.1667, 0.4509], ["Si", 0.8333, 0.5, 0.4509], ["Si", 0.0, 0.8333, 0.4509], ["Si", 0.0, 0.3333, 0.4509], ["C", 1.0, 0.5, 0.4368], ["C", 0.1667, 0.8333, 0.4368], ["C", 0.0, 0.0, 0.4368], ["C", 0.1667, 0.3333, 0.4368], ["C", 0.3333, 0.6667, 0.4368], ["C", 0.3333, 0.1667, 0.4368], ["C", 0.5, 0.5, 0.4368], ["C", 0.6667, 0.8333, 0.4368], ["C", 0.5, 1.0, 0.4368], ["C", 0.6667, 0.3333, 0.4368], ["C", 0.8333, 0.6667, 0.4368], ["C", 0.8333, 0.1667, 0.4368], ["Si", 1.0, 0.5, 0.3937], ["Si", 0.1667, 0.8333, 0.3937], ["Si", 0.0, 0.0, 0.3937], ["Si", 0.1667, 0.3333, 0.3937], ["Si", 0.3333, 0.6667, 0.3937], ["Si", 0.3333, 0.1667, 0.3937], ["Si", 0.5, 0.5, 0.3937], ["Si", 0.6667, 0.8333, 0.3937], ["Si", 0.5, 1.0, 0.3937], ["Si", 0.6667, 0.3333, 0.3937], ["Si", 0.8333, 0.6667, 0.3937], ["Si", 0.8333, 0.1667, 0.3937], ["C", 0.1667, 0.6667, 0.3794], ["C", 0.3333, 0.0, 0.3794], ["C", 0.1667, 0.1667, 0.3794], ["C", 0.3333, 0.5, 0.3794], ["C", 0.5, 0.8333, 0.3794], ["C", 0.5, 0.3333, 0.3794], ["C", 0.6667, 0.6667, 0.3794], ["C", 0.8333, 0.0, 0.3794], ["C", 0.6667, 0.1667, 0.3794], ["C", 0.8333, 0.5, 0.3794], ["C", 0.0, 0.8333, 0.3794], ["C", 0.0, 0.3333, 0.3794], ["H", 0.1667, 0.6667, 0.3551], ["H", 0.3333, 0.0, 0.3551], ["H", 0.1667, 0.1667, 0.3551], ["H", 0.3333, 0.5, 0.3551], ["H", 0.5, 0.8333, 0.3551], ["H", 0.5, 0.3333, 0.3551], ["H", 0.6667, 0.6667, 0.3551], ["H", 0.8333, 0.0, 0.3551], ["H", 0.6667, 0.1667, 0.3551], ["H", 0.8333, 0.5, 0.3551], ["H", 0.0, 0.8333, 0.3551], ["H", 0.0, 0.3333, 0.3551], ["Si", 0.0005, 0.5004, 0.0009], ["Si", 0.1698, 0.836, 0.0002], ["Si", 0.006, 0.0031, 0.0001], ["Si", 0.169, 0.3361, 0.9987], ["Si", 0.3358, 0.6729, 0.0003], ["Si", 0.3339, 0.1694, 0.998], ["Si", 0.5029, 0.5058, 0.999], ["Si", 0.6714, 0.8393, 0.9985], ["Si", 0.5043, 0.0056, 0.0009], ["Si", 0.6702, 0.3398, 0.0014], ["Si", 0.8431, 0.6707, 0.9993], ["Si", 0.8348, 0.1687, 0.9999], ["C", 0.1683, 0.6692, 0.0144], ["C", 0.3359, 0.0034, 0.0137], ["C", 0.1703, 0.1706, 0.014], ["C", 0.3358, 0.5051, 0.0136], ["C", 0.5031, 0.8377, 0.0141], ["C", 0.5, 0.3364, 0.0134], ["C", 0.6726, 0.6708, 0.0129], ["C", 0.8381, 0.0038, 0.0139], ["C", 0.6694, 0.1709, 0.0147], ["C", 0.8363, 0.5034, 0.0153], ["C", 0.005, 0.8366, 0.0145], ["C", 0.0016, 0.3342, 0.014], ["Si", 0.1669, 0.6671, 0.0573], ["Si", 0.3335, 0.0007, 0.0569], ["Si", 0.1675, 0.1675, 0.0568], ["Si", 0.3338, 0.5008, 0.0567], ["Si", 0.5006, 0.8339, 0.057], ["Si", 0.4994, 0.3337, 0.0567], ["Si", 0.6679, 0.6675, 0.0563], ["Si", 0.8343, 0.0006, 0.0568], ["Si", 0.6672, 0.1673, 0.0574], ["Si", 0.8337, 0.5008, 0.0576], ["Si", 0.0006, 0.8337, 0.0572], ["Si", 0.0002, 0.333, 0.0569], ["C", 0.1667, 0.5, 0.0714], ["C", 0.3333, 0.8333, 0.0714], ["C", 0.1667, 1.0, 0.0714], ["C", 0.3333, 0.3333, 0.0714], ["C", 0.5, 0.6667, 0.0714], ["C", 0.5, 0.1667, 0.0714], ["C", 0.6667, 0.5, 0.0714], ["C", 0.8333, 0.8333, 0.0714], ["C", 0.6667, 1.0, 0.0714], ["C", 0.8333, 0.3333, 0.0714], ["C", 0.0, 0.6667, 0.0714], ["C", 0.0, 0.1667, 0.0714], ["Si", 0.1667, 0.5, 0.1144], ["Si", 0.3333, 0.8333, 0.1144], ["Si", 0.1667, 1.0, 0.1144], ["Si", 0.3333, 0.3333, 0.1144], ["Si", 0.5, 0.6667, 0.1144], ["Si", 0.5, 0.1667, 0.1144], ["Si", 0.6667, 0.5, 0.1144], ["Si", 0.8333, 0.8333, 0.1144], ["Si", 0.6667, 1.0, 0.1144], ["Si", 0.8333, 0.3333, 0.1144], ["Si", 0.0, 0.6667, 0.1144], ["Si", 0.0, 0.1667, 0.1144], ["C", 0.1667, 0.6667, 0.1287], ["C", 0.3333, 0.0, 0.1287], ["C", 0.1667, 0.1667, 0.1287], ["C", 0.3333, 0.5, 0.1287], ["C", 0.5, 0.8333, 0.1287], ["C", 0.5, 0.3333, 0.1287], ["C", 0.6667, 0.6667, 0.1287], ["C", 0.8333, 0.0, 0.1287], ["C", 0.6667, 0.1667, 0.1287], ["C", 0.8333, 0.5, 0.1287], ["C", 0.0, 0.8333, 0.1287], ["C", 0.0, 0.3333, 0.1287], ["Si", 0.1667, 0.6667, 0.1716], ["Si", 0.3333, 0.0, 0.1716], ["Si", 0.1667, 0.1667, 0.1716], ["Si", 0.3333, 0.5, 0.1716], ["Si", 0.5, 0.8333, 0.1716], ["Si", 0.5, 0.3333, 0.1716], ["Si", 0.6667, 0.6667, 0.1716], ["Si", 0.8333, 0.0, 0.1716], ["Si", 0.6667, 0.1667, 0.1716], ["Si", 0.8333, 0.5, 0.1716], ["Si", 0.0, 0.8333, 0.1716], ["Si", 0.0, 0.3333, 0.1716], ["C", 1.0, 0.5, 0.1858], ["C", 0.1667, 0.8333, 0.1858], ["C", 0.0, 0.0, 0.1858], ["C", 0.1667, 0.3333, 0.1858], ["C", 0.3333, 0.6667, 0.1858], ["C", 0.3333, 0.1667, 0.1858], ["C", 0.5, 0.5, 0.1858], ["C", 0.6667, 0.8333, 0.1858], ["C", 0.5, 1.0, 0.1858], ["C", 0.6667, 0.3333, 0.1858], ["C", 0.8333, 0.6667, 0.1858], ["C", 0.8333, 0.1667, 0.1858], ["Si", 1.0, 0.5, 0.2288], ["Si", 0.1667, 0.8333, 0.2288], ["Si", 0.0, 0.0, 0.2288], ["Si", 0.1667, 0.3333, 0.2288], ["Si", 0.3333, 0.6667, 0.2288], ["Si", 0.3333, 0.1667, 0.2288], ["Si", 0.5, 0.5, 0.2288], ["Si", 0.6667, 0.8333, 0.2288], ["Si", 0.5, 1.0, 0.2288], ["Si", 0.6667, 0.3333, 0.2288], ["Si", 0.8333, 0.6667, 0.2288], ["Si", 0.8333, 0.1667, 0.2288], ["C", 0.1667, 0.6667, 0.2431], ["C", 0.3333, 0.0, 0.2431], ["C", 0.1667, 0.1667, 0.2431], ["C", 0.3333, 0.5, 0.2431], ["C", 0.5, 0.8333, 0.2431], ["C", 0.5, 0.3333, 0.2431], ["C", 0.6667, 0.6667, 0.2431], ["C", 0.8333, 0.0, 0.2431], ["C", 0.6667, 0.1667, 0.2431], ["C", 0.8333, 0.5, 0.2431], ["C", 0.0, 0.8333, 0.2431], ["C", 0.0, 0.3333, 0.2431], ["H", 0.1667, 0.6667, 0.2674], ["H", 0.3333, 0.0, 0.2674], ["H", 0.1667, 0.1667, 0.2674], ["H", 0.3333, 0.5, 0.2674], ["H", 0.5, 0.8333, 0.2674], ["H", 0.5, 0.3333, 0.2674], ["H", 0.6667, 0.6667, 0.2674], ["H", 0.8333, 0.0, 0.2674], ["H", 0.6667, 0.1667, 0.2674], ["H", 0.8333, 0.5, 0.2674], ["H", 0.0, 0.8333, 0.2674], ["H", 0.0, 0.3333, 0.2674], ["Y", 0.2941, 0.9739, 0.8438], ["O", 0.5892, 0.4345, 0.7783], ["O", 0.7543, 0.0138, 0.7809], ["Y", 0.9981, 0.9581, 0.7975], ["O", 0.5221, 0.442, 0.7111], ["Y", 0.8531, 0.9916, 0.9299], ["Hf", 0.3961, 0.8551, 0.93], ["O", 0.2579, 0.8416, 0.8009], ["O", 0.6765, 0.3469, 0.9642], ["O", 0.5314, 0.184, 0.8504], ["O", 0.4594, 0.3786, 0.8373], ["O", 0.3279, 0.1878, 0.6599], ["O", 0.4954, 0.5137, 0.6571], ["Y", 0.8489, 0.3773, 0.6912], ["O", 0.5368, 0.0359, 0.9066], ["O", 0.7107, 0.9316, 0.8602], ["Y", 0.0077, 0.3983, 0.8706], ["O", 0.8058, 0.8028, 0.7147], ["Hf", 0.6802, 0.1991, 0.9356], ["O", 0.174, 0.8344, 0.6612], ["Hf", 0.0527, 0.6448, 0.9311], ["O", 0.915, 0.2262, 0.7249], ["O", 0.7416, 0.7739, 0.7961], ["O", 0.8068, 0.2601, 0.8421], ["O", 0.9978, 0.5036, 0.9642], ["Hf", 0.0531, 0.3325, 0.7599], ["O", 0.9082, 0.6036, 0.8985], ["O", 0.3137, 0.1337, 0.8913], ["O", 0.0727, 0.8667, 0.7629], ["O", 0.0164, 0.9988, 0.963], ["Y", 0.4419, 0.8392, 0.6921], ["Y", 0.3036, 0.4589, 0.6864], ["O", 0.5036, 0.5123, 0.9617], ["O", 0.5344, 0.1063, 0.7785], ["O", 0.8474, 0.3297, 0.7734], ["O", 0.8187, 0.6625, 0.6612], ["O", 0.4828, 0.4909, 0.8984], ["O", 0.8167, 0.1946, 0.9021], ["Hf", 0.6592, 0.0952, 0.8672], ["Hf", 0.6169, 0.8839, 0.8145], ["O", 0.1271, 0.5357, 0.7747], ["Hf", 0.7026, 0.1397, 0.75], ["O", 0.6622, 0.8275, 0.6623], ["Hf", 0.1838, 0.0172, 0.9291], ["Y", 0.3208, 0.506, 0.9317], ["O", 0.1799, 0.3961, 0.8452], ["O", 0.1336, 0.5333, 0.9105], ["O", 0.3441, 0.925, 0.7247], ["Y", 0.8537, 0.0348, 0.689], ["O", 0.7401, 0.7647, 0.9107], ["Hf", 0.9204, 0.6608, 0.8525], ["Hf", 0.4171, 0.3767, 0.7501], ["O", 0.3359, 0.6876, 0.9623], ["Y", 0.674, 0.3019, 0.808], ["O", 0.9918, 0.979, 0.6626], ["Hf", 0.3101, 0.9821, 0.7648], ["Hf", 0.6102, 0.5702, 0.8139], ["Y", 0.008, 0.7859, 0.6931], ["O", 0.8267, 0.1809, 0.6605], ["Hf", 0.4845, 0.3101, 0.8794], ["O", 0.23, 0.3786, 0.7338], ["O", 0.0373, 0.0212, 0.9056], ["O", 0.82, 0.1651, 0.9624], ["O", 0.0697, 0.5997, 0.8446], ["O", 0.4953, 0.6723, 0.7127], ["O", 0.4862, 0.9311, 0.8394], ["O", 0.3418, 0.1717, 0.7441], ["O", 0.4462, 0.7331, 0.9048], ["O", 0.2231, 0.8486, 0.9089], ["Y", 0.6894, 0.5503, 0.9309], ["O", 0.3641, 0.4618, 0.7894], ["O", 0.9374, 0.5875, 0.7211], ["O", 0.8663, 0.6676, 0.9623], ["O", 0.6542, 0.9717, 0.7201], ["O", 0.0011, 0.5141, 0.6591], ["O", 0.2418, 0.1028, 0.8118], ["O", 0.4962, 0.0172, 0.6614], ["O", 0.6595, 0.3342, 0.661], ["Y", 0.6479, 0.8044, 0.7496], ["O", 0.6571, 0.2477, 0.7203], ["O", 0.1367, 0.3144, 0.659], ["O", 0.5121, 0.0176, 0.9628], ["O", 0.3254, 0.6535, 0.6609], ["O", 0.1739, 0.8346, 0.962], ["O", 0.1761, 0.3431, 0.9622], ["O", 0.7063, 0.6205, 0.8562], ["O", 0.6437, 0.3371, 0.9069], ["Hf", 0.5965, 0.7144, 0.8793], ["O", 0.0324, 0.8609, 0.8395], ["Y", 0.9679, 0.6064, 0.769], ["Y", 0.2786, 0.6458, 0.8121], ["Y", 0.4667, 0.1805, 0.6926], ["O", 0.4754, 0.7734, 0.782], ["O", 0.3228, 0.1561, 0.9609], ["O", 0.6758, 0.8555, 0.9623], ["Hf", 0.6469, 0.6432, 0.6876], ["Hf", 0.2573, 0.3037, 0.8188], ["O", 0.074, 0.2033, 0.7899], ["O", 0.5042, 0.6732, 0.8345], ["O", 0.8159, 0.5527, 0.8124]]}, "structure_after_r2scan": {"lattice_angstrom": [[9.228, 5.328, 0.0], [-9.228, 5.328, 0.0], [0.0, 0.0, 44.021]], "sites_fractional": [["Si", 0.9992, 0.5053, 0.6229], ["Si", 0.171, 0.8344, 0.6235], ["Si", 0.001, 0.9943, 0.6236], ["Si", 0.156, 0.3265, 0.6223], ["Si", 0.3287, 0.6593, 0.6238], ["Si", 0.3306, 0.1707, 0.6234], ["Si", 0.497, 0.4978, 0.6192], ["Si", 0.6652, 0.8303, 0.6233], ["Si", 0.4983, 0.0017, 0.6236], ["Si", 0.6653, 0.332, 0.6233], ["Si", 0.8308, 0.6629, 0.621], ["Si", 0.8309, 0.1659, 0.6226], ["C", 0.1681, 0.667, 0.6086], ["C", 0.3334, 0.0031, 0.6091], ["C", 0.1624, 0.1635, 0.6084], ["C", 0.3275, 0.4947, 0.608], ["C", 0.4975, 0.8313, 0.6104], ["C", 0.4998, 0.3323, 0.6079], ["C", 0.6657, 0.6668, 0.6076], ["C", 0.8328, 0.9979, 0.6097], ["C", 0.6647, 0.1651, 0.6087], ["C", 0.8304, 0.4978, 0.608], ["C", 0.0002, 0.8294, 0.6086], ["C", 0.995, 0.3345, 0.6085], ["Si", 0.1671, 0.6667, 0.5657], ["Si", 0.3334, 0.0007, 0.5659], ["Si", 0.1658, 0.1658, 0.5656], ["Si", 0.3314, 0.4988, 0.5652], ["Si", 0.4994, 0.833, 0.5661], ["Si", 0.5001, 0.3325, 0.5652], ["Si", 0.6669, 0.6673, 0.5649], ["Si", 0.8332, 0.9996, 0.5659], ["Si", 0.6662, 0.1665, 0.5656], ["Si", 0.8327, 0.4992, 0.5653], ["Si", 0.0005, 0.8327, 0.5656], ["Si", 0.9989, 0.3337, 0.5655], ["C", 0.1667, 0.5, 0.5512], ["C", 0.3333, 0.8333, 0.5512], ["C", 0.1667, 1.0, 0.5512], ["C", 0.3333, 0.3333, 0.5512], ["C", 0.5, 0.6667, 0.5512], ["C", 0.5, 0.1667, 0.5512], ["C", 0.6667, 0.5, 0.5512], ["C", 0.8333, 0.8333, 0.5512], ["C", 0.6667, 1.0, 0.5512], ["C", 0.8333, 0.3333, 0.5512], ["C", 0.0, 0.6667, 0.5512], ["C", 0.0, 0.1667, 0.5512], ["Si", 0.1667, 0.5, 0.5081], ["Si", 0.3333, 0.8333, 0.5081], ["Si", 0.1667, 1.0, 0.5081], ["Si", 0.3333, 0.3333, 0.5081], ["Si", 0.5, 0.6667, 0.5081], ["Si", 0.5, 0.1667, 0.5081], ["Si", 0.6667, 0.5, 0.5081], ["Si", 0.8333, 0.8333, 0.5081], ["Si", 0.6667, 1.0, 0.5081], ["Si", 0.8333, 0.3333, 0.5081], ["Si", 0.0, 0.6667, 0.5081], ["Si", 0.0, 0.1667, 0.5081], ["C", 0.1667, 0.6667, 0.4938], ["C", 0.3333, 0.0, 0.4938], ["C", 0.1667, 0.1667, 0.4938], ["C", 0.3333, 0.5, 0.4938], ["C", 0.5, 0.8333, 0.4938], ["C", 0.5, 0.3333, 0.4938], ["C", 0.6667, 0.6667, 0.4938], ["C", 0.8333, 0.0, 0.4938], ["C", 0.6667, 0.1667, 0.4938], ["C", 0.8333, 0.5, 0.4938], ["C", 0.0, 0.8333, 0.4938], ["C", 0.0, 0.3333, 0.4938], ["Si", 0.1667, 0.6667, 0.4509], ["Si", 0.3333, 0.0, 0.4509], ["Si", 0.1667, 0.1667, 0.4509], ["Si", 0.3333, 0.5, 0.4509], ["Si", 0.5, 0.8333, 0.4509], ["Si", 0.5, 0.3333, 0.4509], ["Si", 0.6667, 0.6667, 0.4509], ["Si", 0.8333, 0.0, 0.4509], ["Si", 0.6667, 0.1667, 0.4509], ["Si", 0.8333, 0.5, 0.4509], ["Si", 0.0, 0.8333, 0.4509], ["Si", 0.0, 0.3333, 0.4509], ["C", 1.0, 0.5, 0.4368], ["C", 0.1667, 0.8333, 0.4368], ["C", 0.0, 0.0, 0.4368], ["C", 0.1667, 0.3333, 0.4368], ["C", 0.3333, 0.6667, 0.4368], ["C", 0.3333, 0.1667, 0.4368], ["C", 0.5, 0.5, 0.4368], ["C", 0.6667, 0.8333, 0.4368], ["C", 0.5, 1.0, 0.4368], ["C", 0.6667, 0.3333, 0.4368], ["C", 0.8333, 0.6667, 0.4368], ["C", 0.8333, 0.1667, 0.4368], ["Si", 1.0, 0.5, 0.3937], ["Si", 0.1667, 0.8333, 0.3937], ["Si", 0.0, 0.0, 0.3937], ["Si", 0.1667, 0.3333, 0.3937], ["Si", 0.3333, 0.6667, 0.3937], ["Si", 0.3333, 0.1667, 0.3937], ["Si", 0.5, 0.5, 0.3937], ["Si", 0.6667, 0.8333, 0.3937], ["Si", 0.5, 1.0, 0.3937], ["Si", 0.6667, 0.3333, 0.3937], ["Si", 0.8333, 0.6667, 0.3937], ["Si", 0.8333, 0.1667, 0.3937], ["C", 0.1667, 0.6667, 0.3794], ["C", 0.3333, 0.0, 0.3794], ["C", 0.1667, 0.1667, 0.3794], ["C", 0.3333, 0.5, 0.3794], ["C", 0.5, 0.8333, 0.3794], ["C", 0.5, 0.3333, 0.3794], ["C", 0.6667, 0.6667, 0.3794], ["C", 0.8333, 0.0, 0.3794], ["C", 0.6667, 0.1667, 0.3794], ["C", 0.8333, 0.5, 0.3794], ["C", 0.0, 0.8333, 0.3794], ["C", 0.0, 0.3333, 0.3794], ["H", 0.1667, 0.6667, 0.3551], ["H", 0.3333, 0.0, 0.3551], ["H", 0.1667, 0.1667, 0.3551], ["H", 0.3333, 0.5, 0.3551], ["H", 0.5, 0.8333, 0.3551], ["H", 0.5, 0.3333, 0.3551], ["H", 0.6667, 0.6667, 0.3551], ["H", 0.8333, 0.0, 0.3551], ["H", 0.6667, 0.1667, 0.3551], ["H", 0.8333, 0.5, 0.3551], ["H", 0.0, 0.8333, 0.3551], ["H", 0.0, 0.3333, 0.3551], ["Si", 0.9981, 0.499, 0.0004], ["Si", 0.1644, 0.8315, 0.0001], ["Si", 0.0061, 0.9999, 0.0005], ["Si", 0.169, 0.3329, 0.9988], ["Si", 0.3306, 0.6655, 0.0002], ["Si", 0.3331, 0.1671, 0.9984], ["Si", 0.5054, 0.503, 0.999], ["Si", 0.6641, 0.836, 0.9976], ["Si", 0.5034, 0.0062, 0.0007], ["Si", 0.6702, 0.3357, 0.001], ["Si", 0.8378, 0.6706, 0.001], ["Si", 0.8376, 0.1667, 0.0004], ["C", 0.1659, 0.6659, 0.0142], ["C", 0.3336, 0.0006, 0.0134], ["C", 0.1695, 0.1684, 0.0142], ["C", 0.3363, 0.5018, 0.0133], ["C", 0.4983, 0.8348, 0.0133], ["C", 0.5008, 0.3335, 0.0132], ["C", 0.6684, 0.6711, 0.0133], ["C", 0.8348, 0.9985, 0.0131], ["C", 0.6706, 0.1687, 0.0146], ["C", 0.8341, 0.5012, 0.0151], ["C", 0.003, 0.8345, 0.0155], ["C", 0.0022, 0.3339, 0.0138], ["Si", 0.1664, 0.6665, 0.0572], ["Si", 0.333, 0.0001, 0.0568], ["Si", 0.1674, 0.1671, 0.0569], ["Si", 0.3339, 0.5002, 0.0567], ["Si", 0.4996, 0.8332, 0.0568], ["Si", 0.4996, 0.3332, 0.0567], ["Si", 0.6668, 0.6679, 0.0566], ["Si", 0.8334, 0.9991, 0.0566], ["Si", 0.6675, 0.1671, 0.0574], ["Si", 0.8334, 0.5, 0.0575], ["Si", 0.0007, 0.8336, 0.0576], ["Si", 0.0004, 0.3332, 0.0569], ["C", 0.1667, 0.5, 0.0714], ["C", 0.3333, 0.8333, 0.0714], ["C", 0.1667, 1.0, 0.0714], ["C", 0.3333, 0.3333, 0.0714], ["C", 0.5, 0.6667, 0.0714], ["C", 0.5, 0.1667, 0.0714], ["C", 0.6667, 0.5, 0.0714], ["C", 0.8333, 0.8333, 0.0714], ["C", 0.6667, 1.0, 0.0714], ["C", 0.8333, 0.3333, 0.0714], ["C", 0.0, 0.6667, 0.0714], ["C", 0.0, 0.1667, 0.0714], ["Si", 0.1667, 0.5, 0.1144], ["Si", 0.3333, 0.8333, 0.1144], ["Si", 0.1667, 1.0, 0.1144], ["Si", 0.3333, 0.3333, 0.1144], ["Si", 0.5, 0.6667, 0.1144], ["Si", 0.5, 0.1667, 0.1144], ["Si", 0.6667, 0.5, 0.1144], ["Si", 0.8333, 0.8333, 0.1144], ["Si", 0.6667, 1.0, 0.1144], ["Si", 0.8333, 0.3333, 0.1144], ["Si", 0.0, 0.6667, 0.1144], ["Si", 0.0, 0.1667, 0.1144], ["C", 0.1667, 0.6667, 0.1287], ["C", 0.3333, 0.0, 0.1287], ["C", 0.1667, 0.1667, 0.1287], ["C", 0.3333, 0.5, 0.1287], ["C", 0.5, 0.8333, 0.1287], ["C", 0.5, 0.3333, 0.1287], ["C", 0.6667, 0.6667, 0.1287], ["C", 0.8333, 0.0, 0.1287], ["C", 0.6667, 0.1667, 0.1287], ["C", 0.8333, 0.5, 0.1287], ["C", 0.0, 0.8333, 0.1287], ["C", 0.0, 0.3333, 0.1287], ["Si", 0.1667, 0.6667, 0.1716], ["Si", 0.3333, 0.0, 0.1716], ["Si", 0.1667, 0.1667, 0.1716], ["Si", 0.3333, 0.5, 0.1716], ["Si", 0.5, 0.8333, 0.1716], ["Si", 0.5, 0.3333, 0.1716], ["Si", 0.6667, 0.6667, 0.1716], ["Si", 0.8333, 0.0, 0.1716], ["Si", 0.6667, 0.1667, 0.1716], ["Si", 0.8333, 0.5, 0.1716], ["Si", 0.0, 0.8333, 0.1716], ["Si", 0.0, 0.3333, 0.1716], ["C", 1.0, 0.5, 0.1858], ["C", 0.1667, 0.8333, 0.1858], ["C", 0.0, 0.0, 0.1858], ["C", 0.1667, 0.3333, 0.1858], ["C", 0.3333, 0.6667, 0.1858], ["C", 0.3333, 0.1667, 0.1858], ["C", 0.5, 0.5, 0.1858], ["C", 0.6667, 0.8333, 0.1858], ["C", 0.5, 1.0, 0.1858], ["C", 0.6667, 0.3333, 0.1858], ["C", 0.8333, 0.6667, 0.1858], ["C", 0.8333, 0.1667, 0.1858], ["Si", 1.0, 0.5, 0.2288], ["Si", 0.1667, 0.8333, 0.2288], ["Si", 0.0, 0.0, 0.2288], ["Si", 0.1667, 0.3333, 0.2288], ["Si", 0.3333, 0.6667, 0.2288], ["Si", 0.3333, 0.1667, 0.2288], ["Si", 0.5, 0.5, 0.2288], ["Si", 0.6667, 0.8333, 0.2288], ["Si", 0.5, 1.0, 0.2288], ["Si", 0.6667, 0.3333, 0.2288], ["Si", 0.8333, 0.6667, 0.2288], ["Si", 0.8333, 0.1667, 0.2288], ["C", 0.1667, 0.6667, 0.2431], ["C", 0.3333, 0.0, 0.2431], ["C", 0.1667, 0.1667, 0.2431], ["C", 0.3333, 0.5, 0.2431], ["C", 0.5, 0.8333, 0.2431], ["C", 0.5, 0.3333, 0.2431], ["C", 0.6667, 0.6667, 0.2431], ["C", 0.8333, 0.0, 0.2431], ["C", 0.6667, 0.1667, 0.2431], ["C", 0.8333, 0.5, 0.2431], ["C", 0.0, 0.8333, 0.2431], ["C", 0.0, 0.3333, 0.2431], ["H", 0.1667, 0.6667, 0.2674], ["H", 0.3333, 0.0, 0.2674], ["H", 0.1667, 0.1667, 0.2674], ["H", 0.3333, 0.5, 0.2674], ["H", 0.5, 0.8333, 0.2674], ["H", 0.5, 0.3333, 0.2674], ["H", 0.6667, 0.6667, 0.2674], ["H", 0.8333, 0.0, 0.2674], ["H", 0.6667, 0.1667, 0.2674], ["H", 0.8333, 0.5, 0.2674], ["H", 0.0, 0.8333, 0.2674], ["H", 0.0, 0.3333, 0.2674], ["Y", 0.3222, 0.945, 0.8447], ["O", 0.6107, 0.4234, 0.7766], ["O", 0.7635, 0.9882, 0.7799], ["Y", 0.0192, 0.9266, 0.7999], ["O", 0.5286, 0.4224, 0.7102], ["Y", 0.8747, 0.9775, 0.9288], ["Hf", 0.4608, 0.8419, 0.9338], ["O", 0.2846, 0.8134, 0.8015], ["O", 0.68, 0.3353, 0.9634], ["O", 0.555, 0.1544, 0.8516], ["O", 0.49, 0.3486, 0.8353], ["O", 0.336, 0.1919, 0.6602], ["O", 0.4997, 0.5071, 0.6564], ["Y", 0.8571, 0.3508, 0.6905], ["O", 0.5807, 0.0176, 0.9075], ["O", 0.7374, 0.9061, 0.8591], ["Y", 0.0307, 0.3627, 0.8708], ["O", 0.8178, 0.7775, 0.7136], ["Hf", 0.7023, 0.192, 0.9359], ["O", 0.1808, 0.8361, 0.6604], ["Hf", 0.1073, 0.635, 0.9301], ["O", 0.9288, 0.2034, 0.7251], ["O", 0.768, 0.7541, 0.7964], ["O", 0.8292, 0.2328, 0.8408], ["O", 0.9958, 0.5025, 0.9632], ["Hf", 0.0656, 0.2993, 0.7609], ["O", 0.9535, 0.6063, 0.9003], ["O", 0.3429, 0.113, 0.893], ["O", 0.0887, 0.8348, 0.7654], ["O", 0.0223, 0.9958, 0.9637], ["Y", 0.4597, 0.8281, 0.6919], ["Y", 0.3122, 0.4393, 0.687], ["O", 0.5167, 0.5069, 0.9616], ["O", 0.5492, 0.0855, 0.7787], ["O", 0.8597, 0.3027, 0.7737], ["O", 0.819, 0.6546, 0.659], ["O", 0.5067, 0.4663, 0.8978], ["O", 0.8498, 0.1762, 0.9013], ["Hf", 0.6896, 0.0709, 0.8673], ["Hf", 0.6391, 0.8567, 0.8147], ["O", 0.1408, 0.5029, 0.7748], ["Hf", 0.7139, 0.1187, 0.75], ["O", 0.6663, 0.8194, 0.662], ["Hf", 0.2067, 0.9987, 0.9313], ["Y", 0.3372, 0.4777, 0.9313], ["O", 0.2023, 0.3529, 0.847], ["O", 0.157, 0.5006, 0.909], ["O", 0.3553, 0.8935, 0.7266], ["Y", 0.8638, 0.0181, 0.6888], ["O", 0.7605, 0.7503, 0.9112], ["Hf", 0.9475, 0.6326, 0.8544], ["Hf", 0.4309, 0.3536, 0.75], ["O", 0.323, 0.6663, 0.9613], ["Y", 0.6885, 0.2743, 0.8095], ["O", 0.9985, 0.9776, 0.6606], ["Hf", 0.3237, 0.9561, 0.7661], ["Hf", 0.6414, 0.5492, 0.8145], ["Y", 0.0068, 0.7318, 0.6903], ["O", 0.8298, 0.1645, 0.6603], ["Hf", 0.5104, 0.2873, 0.8794], ["O", 0.2399, 0.349, 0.7338], ["O", 0.0607, 0.0002, 0.9062], ["O", 0.8345, 0.1605, 0.9626], ["O", 0.089, 0.5647, 0.8444], ["O", 0.505, 0.6557, 0.7123], ["O", 0.5124, 0.9065, 0.8395], ["O", 0.3596, 0.1495, 0.7439], ["O", 0.4704, 0.7036, 0.9049], ["O", 0.2786, 0.8354, 0.9138], ["Y", 0.7133, 0.5346, 0.9322], ["O", 0.3689, 0.4275, 0.7895], ["O", 0.9485, 0.5509, 0.7221], ["O", 0.8491, 0.6739, 0.9647], ["O", 0.6677, 0.9501, 0.7204], ["O", 0.9943, 0.5245, 0.6598], ["O", 0.2674, 0.0704, 0.8113], ["O", 0.4983, 0.0074, 0.6613], ["O", 0.6675, 0.3272, 0.6608], ["Y", 0.667, 0.7838, 0.7496], ["O", 0.666, 0.2197, 0.7188], ["O", 0.1379, 0.3185, 0.6591], ["O", 0.5201, 0.0237, 0.9626], ["O", 0.3287, 0.6433, 0.6614], ["O", 0.1589, 0.8239, 0.9624], ["O", 0.1793, 0.3362, 0.9622], ["O", 0.734, 0.5953, 0.8573], ["O", 0.6804, 0.3265, 0.9045], ["Hf", 0.6188, 0.6871, 0.8795], ["O", 0.062, 0.8304, 0.8408], ["Y", 0.9818, 0.5746, 0.7698], ["Y", 0.2991, 0.6135, 0.8109], ["Y", 0.4749, 0.1703, 0.6917], ["O", 0.4958, 0.7401, 0.7824], ["O", 0.3277, 0.1555, 0.9609], ["O", 0.6473, 0.8494, 0.9601], ["Hf", 0.6521, 0.6285, 0.6869], ["Hf", 0.2794, 0.2699, 0.8188], ["O", 0.0915, 0.1692, 0.7903], ["O", 0.5289, 0.6444, 0.8344], ["O", 0.8345, 0.5233, 0.8133]]}, "definitions": "The barrier for holes is the channel's valence edge less the insulator's, and that for electrons is the insulator's conduction edge less the channel's. By our own rule, the glass's valence edge passes over one filled level for every 20 anions, which in oxides usually puts it 0.2 to 0.7 eV under the highest, and with nitrogen can put it further. Its conduction edge passes over up to as many empty levels that are spread over fewer than ten atoms.", "run_times": ["r²SCAN and HSE06 on the channel's crystal (8 atoms): 8 s on 16 vCPUs (Intel Xeon).", "melt, quench and vibrations of the glass with PET-MAD, 6 runs (99 atoms): 831 to 927 s each on 4 vCPUs (Intel Xeon).", "r²SCAN relaxation of the glass in the DFT code, 6 runs (99 atoms): 112 to 301 s each on 16 vCPUs (AMD EPYC, Intel Xeon).", "levels of the glass in the DFT code, once with HSE06 and twice with dielectric-dependent PBE0, 6 runs (99 atoms): 342 to 863 s each on 16 vCPUs (AMD EPYC, Intel Xeon).", "melt and quench of the insulator on the channel with PET-MAD, 10 runs (268 atoms): 1,264 to 1,493 s each on 16 vCPUs (AMD EPYC).", "r²SCAN relaxation of the stack in the DFT code, 10 runs (364 atoms): 239 to 1,013 s each on 16 vCPUs (AMD EPYC, Intel Xeon)."]}